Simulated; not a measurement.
{"formula": "Sc5Ag4Ga", "space_group": "P4/mmm", "property": "relaxed structure and formation energy", "method": {"name": "r²SCAN", "program": "dft", "known_error": "On alloys and other crystals with few anions or none in our tests, it missed measured formation enthalpies by 0.05 eV per atom and volumes by 1.5% on average. Its competing phases and elements may have used any of our builds. Put on one zero, their energies agreed within 0.13 meV per atom in nine of ten, but about one magnetic run in fifty ended in another state."}, "notes": ["A learned potential took the relaxation's first steps, and DFT finished it. No distortion of lower symmetry was looked for, except any that an order of spins or orbitals brings, so the crystal may be unstable against one.", "The hull is built from a list of measured and predicted phases of these elements, in the same method. Most of those were relaxed by a learned potential and then loosely by DFT, which in a few left the potential's cell as it was.", "In our tests the cohesive energies of 22 transition metals missed by 0.4 eV per atom on average, and a compound carries its elements' errors in proportion.", "The states at the Fermi level are averaged over about 0.1 eV.", "A label such as Sc1 counts that element's sites, in the structure's order.", "The formation energy is relative to hcp Sc (ferromagnetic in r²SCAN, unlike the real metal; the moments lower that metal by about 40 meV per Sc atom), fcc Ag and α-Ga.", "Our list of phases has no other structure of this formula, so none was compared."], "structure": {"cell": {"a": 3.396, "c": 17.066}, "sites": [["Sc", "1a", 0, 0, 0], ["Sc", "2g", 0, 0, 0.2018], ["Sc", "2g", 0, 0, 0.4035], ["Ag", "2h", 0.5, 0.5, 0.0997], ["Ag", "2h", 0.5, 0.5, 0.3041], ["Ga", "1d", 0.5, 0.5, 0.5]], "relaxed_in": "r²SCAN", "before_relaxation": {"source": "a calculated one from the Alexandria database", "space_group": "P4/mmm", "cell": {"a": 3.405, "c": 17.232}, "sites": [["Sc", "1a", 0, 0, 0], ["Sc", "2g", 0, 0, 0.2022], ["Sc", "2g", 0, 0, 0.4035], ["Ag", "2h", 0.5, 0.5, 0.0999], ["Ag", "2h", 0.5, 0.5, 0.3037], ["Ga", "1d", 0.5, 0.5, 0.5]]}}, "values": {"formation_energy_eV_per_atom": -0.35, "energy_above_hull_meV_per_atom": 14, "cohesive_energy_eV_per_atom": 3.8, "band_gap_eV": 0.0, "states_at_fermi_level_per_eV_per_atom": 0.68, "unenhanced_sommerfeld_coefficient_mJ_per_K2_per_mol_of_atoms": 1.59, "density_g_per_cm3": 6.13, "volume_Å3_per_atom": 19.68, "magnetic_order": "none", "dimensions_of_bonding": 3, "is_polar": false, "nearest_neighbours_Å": {"Sc–Ga": 2.91, "Sc–Ag": 2.94}, "neighbours": {"Sc1": "8 Ag at 2.94 Å and 6 Sc (4 at 3.40 and 2 at 3.44 Å)", "Sc2": "8 Ag at 2.97 Å and 6 Sc (4 at 3.40 and 2 at 3.44 Å)", "Sc3": "4 Ga at 2.91 Å, 4 Ag at 2.94 Å and 6 Sc (1 at 3.29, 4 at 3.40 and 1 at 3.44 Å)", "Ag1": "8 Sc (4 at 2.94 and 4 at 2.97 Å) and 6 Ag (5 at 3.40 and 1 at 3.49 Å)", "Ag2": "8 Sc (4 at 2.94 and 4 at 2.97 Å), 1 Ga at 3.34 Å and 5 Ag (4 at 3.40 and 1 at 3.49 Å)", "Ga": "8 Sc at 2.91 Å and 2 Ag at 3.34 Å"}, "shortest_distances_of_other_pairs_Å": {"Ga–Ga": 3.4}, "lowest_mixture_of_other_formulas": [{"formula": "ScAg", "space_group": "Pm-3m", "share_of_atoms": 0.6, "formation_energy_eV_per_atom": -0.266, "structure_is_from": "the Materials Project"}, {"formula": "Sc3Ga2", "space_group": "I4/mcm", "share_of_atoms": 0.25, "formation_energy_eV_per_atom": -0.643, "structure_is_from": "the Materials Project"}, {"formula": "ScAg2", "space_group": "I4/mmm", "share_of_atoms": 0.15, "formation_energy_eV_per_atom": -0.292, "structure_is_from": "the Materials Project"}], "energy_above_that_mixture_meV_per_atom": 14}, "notes_on_the_results": {"notes": ["The relaxed crystal is itself among the listed phases, one from Alexandria.", "No lower state came from starting with parallel or opposed spins."]}, "run_times": {"relaxation_and_ground_state": ["The learned potential PET-MAD, first guess at the structure, which DFT may not use (10 atoms): 12 s on 4 vCPUs (AMD EPYC).", "r²SCAN single point, 13 runs: from 11 s (10 atoms, 162 k-points, light settings) to 36 s (20 atoms, 81 k-points, spin-polarised, light settings) on 4 vCPUs (AMD EPYC), summing to 4.6 min.", "r²SCAN single point (20 atoms, 100 k-points, spin-polarised, light settings): 12 s on 16 vCPUs (AMD EPYC).", "r²SCAN relaxation, 2 runs (10 atoms, 4 steps): 9 s (256 k-points) and 11 s (400 k-points) on 16 vCPUs (AMD EPYC).", "r²SCAN single point with band energies (10 atoms, 256 k-points, bands at 126 k-points): 9 s on 16 vCPUs (AMD EPYC).", "Together these used 30 vCPU-minutes."]}}